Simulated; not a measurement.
{"material": "amorphous Al₀.₅Ho₀.₅O₀.₉₁N₀.₃₉ on GaN", "family": "amorphous insulators on GaN and silicon carbide", "design": {"channel": "GaN", "host": "Al", "guest": "Ho", "share": 0.5, "nitrogen": 0.3}, "what": "one periodic stack of amorphous Al₀.₅Ho₀.₅O₀.₉₁N₀.₃₉ and GaN(0001), with two interfaces", "formula": "Al25Ga120Ho25H18N142O51", "method": "Quenched from the melt with the learned potential PET-MAD, and partly relaxed in r²SCAN (our DFT code) with the channel's inner planes held. The barriers use this stack's line-up, HSE06 edges for the channel, and dielectric-dependent PBE0 edges for the vibrating glass. The channel is two mirrored halves, whose backs are capped with hydrogen and face each other across a gap.", "check_against_measurements": {"summary": "Barriers for holes were compared with 18 photoemission values from three groups, mostly of simple oxides on GaN. A change of insulator within one group's values was 0.63 eV off, against 1.03 eV for predicting no change, but among the metal oxides alone it was hardly better than predicting no change. Barriers for electrons failed the same check (1.6 eV off, no better than no change), and oxynitrides, the interface's own dipole and the other properties are unchecked.", "properties": {"barrier for holes": {"bar": "missed, with an error in a change of 0.63 eV, where 0.5 was allowed and predicting no change gives 1.03", "least_change_taken_as_resolved": "0.65 eV"}}, "failed": {"barrier for electrons": "an error in a change of 1.63 eV, against a bar of 0.50 and 1.60 for predicting no change"}}, "known_limit": "Against 12 measured cases on GaN and SiC, ten of this method's conduction edges were within about 0.8 eV, as often high as low. MgO's was about 3 eV too low, and that of an oxide of Al and Ti 1.5 eV too high. So a change in the barrier for electrons between insulators was no better than predicting none. Where our DFT code holds a lanthanide's 4f shell in the core, it uses pslibrary's PAW files with an added f projector. That projector was set by agreement with VASP, so a repeat in VASP isn't wholly independent.", "caveats": ["The learned potential treated Ho as Y. DFT has Ho with its 4f shell in the core, so the edges leave out any 4f levels.", "By our own rule, a cell is partly crystallised if its cations' strongest Bragg peak is over half a perfect crystal's. Glassy ones have 0.15 to 0.4 of it, and some lie between.", "The hybrid's gaps of these glasses can miss those of real films by about 2 eV either way. Silica's is 9.9 eV against a measured 8.9 (Afanas'ev and Stesmans, 2000), and MgO's barriers on GaN are 2.3 eV for holes and 0.1 for electrons, against a measured 1.2 and 2.8 (Supardan and colleagues, 2019)."], "against_photoemission": "This very pair wasn't compared. In the check's Al₂O₃ on GaN, the insulator's conduction edge over the channel's valence edge is 0.13 eV above the median of 3 series of measurements (whose values span 0.8 eV), and the barrier for holes is within 0.1 eV of the median of 2 series of measurements (whose values span 0.8 eV). In the check's Al₀.₆₄Ti₀.₃₆O₁.₆₈ on GaN, the insulator's conduction edge over the channel's valence edge is 1.55 eV above one group's measured value, and the barrier for holes is 0.66 eV above one group's measured value. Nitrogen moves the valence edge, and this design may miss by another amount.", "quench_ps": 14.1, "partly_crystallised": false, "strongest_bragg_peak_of_the_cations": 0.287, "barriers_ev": {"electrons": 1.025, "holes": 0.268}, "r2scan_gap_at_one_k_point_ev": 1.114, "largest_force_left_ev_angstrom": 0.1, "structure_from_learned_potential": {"lattice_angstrom": [[9.567, 5.524, 0.0], [-9.567, 5.524, 0.0], [0.0, 0.0, 46.438]], "sites_fractional": [["Ga", 0.0056, 0.507, 0.6063], ["Ga", 0.1665, 0.8357, 0.6028], ["Ga", 0.0052, 0.0005, 0.6073], ["Ga", 0.1674, 0.331, 0.605], ["Ga", 0.3274, 0.6588, 0.6009], ["Ga", 0.3363, 0.1668, 0.6039], ["Ga", 0.5, 0.4977, 0.603], ["Ga", 0.6668, 0.8307, 0.603], ["Ga", 0.4983, 0.9999, 0.6035], ["Ga", 0.6692, 0.3306, 0.6033], ["Ga", 0.8301, 0.6627, 0.6042], ["Ga", 0.8307, 0.1592, 0.6095], ["N", 0.1644, 0.6683, 0.5895], ["N", 0.3331, 0.0003, 0.5895], ["N", 0.1689, 0.1669, 0.5904], ["N", 0.3331, 0.4946, 0.5893], ["N", 0.4964, 0.8314, 0.5903], ["N", 0.5034, 0.333, 0.5901], ["N", 0.6651, 0.6619, 0.5892], ["N", 0.8374, 0.0008, 0.5915], ["N", 0.6699, 0.1632, 0.591], ["N", 0.8366, 0.4982, 0.5912], ["N", 0.9964, 0.8302, 0.5908], ["N", 0.9982, 0.3331, 0.5942], ["Ga", 0.1654, 0.6667, 0.5477], ["Ga", 0.3334, 0.0003, 0.5478], ["Ga", 0.1664, 0.1662, 0.5487], ["Ga", 0.3333, 0.4984, 0.5476], ["Ga", 0.5, 0.8336, 0.5481], ["Ga", 0.5003, 0.3332, 0.5481], ["Ga", 0.6666, 0.666, 0.5477], ["Ga", 0.835, 0.0013, 0.5494], ["Ga", 0.6681, 0.166, 0.5488], ["Ga", 0.8342, 0.5002, 0.5487], ["Ga", 0.9989, 0.8334, 0.5487], ["Ga", 0.999, 0.3327, 0.5499], ["N", 0.0, 0.5, 0.5345], ["N", 0.1667, 0.8333, 0.5345], ["N", 0.0, 0.0, 0.5345], ["N", 0.1667, 0.3333, 0.5345], ["N", 0.3333, 0.6667, 0.5345], ["N", 0.3333, 0.1667, 0.5345], ["N", 0.5, 0.5, 0.5345], ["N", 0.6667, 0.8333, 0.5345], ["N", 0.5, 0.0, 0.5345], ["N", 0.6667, 0.3333, 0.5345], ["N", 0.8333, 0.6667, 0.5345], ["N", 0.8333, 0.1667, 0.5345], ["Ga", 0.0, 0.5, 0.4923], ["Ga", 0.1667, 0.8333, 0.4923], ["Ga", 0.0, 0.0, 0.4923], ["Ga", 0.1667, 0.3333, 0.4923], ["Ga", 0.3333, 0.6667, 0.4923], ["Ga", 0.3333, 0.1667, 0.4923], ["Ga", 0.5, 0.5, 0.4923], ["Ga", 0.6667, 0.8333, 0.4923], ["Ga", 0.5, 0.0, 0.4923], ["Ga", 0.6667, 0.3333, 0.4923], ["Ga", 0.8333, 0.6667, 0.4923], ["Ga", 0.8333, 0.1667, 0.4923], ["N", 0.1667, 0.6667, 0.4786], ["N", 0.3333, 1.0, 0.4786], ["N", 0.1667, 0.1667, 0.4786], ["N", 0.3333, 0.5, 0.4786], ["N", 0.5, 0.8333, 0.4786], ["N", 0.5, 0.3333, 0.4786], ["N", 0.6667, 0.6667, 0.4786], ["N", 0.8333, 1.0, 0.4786], ["N", 0.6667, 0.1667, 0.4786], ["N", 0.8333, 0.5, 0.4786], ["N", 0.0, 0.8333, 0.4786], ["N", 1.0, 0.3333, 0.4786], ["Ga", 0.1667, 0.6667, 0.4364], ["Ga", 0.3333, 1.0, 0.4364], ["Ga", 0.1667, 0.1667, 0.4364], ["Ga", 0.3333, 0.5, 0.4364], ["Ga", 0.5, 0.8333, 0.4364], ["Ga", 0.5, 0.3333, 0.4364], ["Ga", 0.6667, 0.6667, 0.4364], ["Ga", 0.8333, 1.0, 0.4364], ["Ga", 0.6667, 0.1667, 0.4364], ["Ga", 0.8333, 0.5, 0.4364], ["Ga", 0.0, 0.8333, 0.4364], ["Ga", 1.0, 0.3333, 0.4364], ["N", 0.0, 0.5, 0.4226], ["N", 0.1667, 0.8333, 0.4226], ["N", 0.0, 0.0, 0.4226], ["N", 0.1667, 0.3333, 0.4226], ["N", 0.3333, 0.6667, 0.4226], ["N", 0.3333, 0.1667, 0.4226], ["N", 0.5, 0.5, 0.4226], ["N", 0.6667, 0.8333, 0.4226], ["N", 0.5, 0.0, 0.4226], ["N", 0.6667, 0.3333, 0.4226], ["N", 0.8333, 0.6667, 0.4226], ["N", 0.8333, 0.1667, 0.4226], ["Ga", 0.0, 0.5, 0.3805], ["Ga", 0.1667, 0.8333, 0.3805], ["Ga", 0.0, 0.0, 0.3805], ["Ga", 0.1667, 0.3333, 0.3805], ["Ga", 0.3333, 0.6667, 0.3805], ["Ga", 0.3333, 0.1667, 0.3805], ["Ga", 0.5, 0.5, 0.3805], ["Ga", 0.6667, 0.8333, 0.3805], ["Ga", 0.5, 0.0, 0.3805], ["Ga", 0.6667, 0.3333, 0.3805], ["Ga", 0.8333, 0.6667, 0.3805], ["Ga", 0.8333, 0.1667, 0.3805], ["N", 0.1667, 0.6667, 0.3667], ["N", 0.3333, 1.0, 0.3667], ["N", 0.1667, 0.1667, 0.3667], ["N", 0.3333, 0.5, 0.3667], ["N", 0.5, 0.8333, 0.3667], ["N", 0.5, 0.3333, 0.3667], ["N", 0.6667, 0.6667, 0.3667], ["N", 0.8333, 1.0, 0.3667], ["N", 0.6667, 0.1667, 0.3667], ["N", 0.8333, 0.5, 0.3667], ["N", 0.0, 0.8333, 0.3667], ["N", 1.0, 0.3333, 0.3667], ["H", 0.3333, 1.0, 0.3447], ["H", 0.1667, 0.1667, 0.3447], ["H", 0.3333, 0.5, 0.3447], ["H", 0.5, 0.8333, 0.3447], ["H", 0.6667, 0.6667, 0.3447], ["H", 0.6667, 0.1667, 0.3447], ["H", 0.8333, 0.5, 0.3447], ["H", 0.0, 0.8333, 0.3447], ["H", 1.0, 0.3333, 0.3447], ["Ga", 0.9984, 0.5023, 0.0005], ["Ga", 0.1662, 0.8339, 0.9999], ["Ga", 0.998, 0.0019, 0.9994], ["Ga", 0.1661, 0.3346, 0.9996], ["Ga", 0.336, 0.672, 0.9989], ["Ga", 0.3326, 0.1663, 0.9982], ["Ga", 0.5003, 0.4978, 0.0018], ["Ga", 0.6666, 0.8362, 0.0006], ["Ga", 0.5026, 0.0074, 0.9996], ["Ga", 0.6671, 0.3333, 0.0013], ["Ga", 0.8324, 0.6709, 0.0001], ["Ga", 0.8342, 0.1705, 0.0038], ["N", 0.1688, 0.6678, 0.0124], ["N", 0.3309, 0.9999, 0.0134], ["N", 0.1656, 0.168, 0.0134], ["N", 0.3328, 0.504, 0.0129], ["N", 0.4996, 0.8356, 0.0134], ["N", 0.498, 0.3308, 0.0147], ["N", 0.6654, 0.67, 0.0142], ["N", 0.8316, 1.0, 0.014], ["N", 0.6673, 0.169, 0.0159], ["N", 0.8347, 0.5045, 0.0148], ["N", 0.001, 0.8365, 0.0136], ["N", 0.0052, 0.3407, 0.0147], ["Ga", 0.1672, 0.6669, 0.0556], ["Ga", 0.3332, 0.0005, 0.0555], ["Ga", 0.1671, 0.1668, 0.0554], ["Ga", 0.333, 0.5006, 0.0556], ["Ga", 0.4999, 0.8338, 0.0557], ["Ga", 0.4995, 0.3321, 0.0562], ["Ga", 0.6669, 0.6672, 0.0562], ["Ga", 0.8333, 0.9994, 0.0562], ["Ga", 0.6661, 0.1669, 0.0569], ["Ga", 0.8334, 0.5004, 0.0562], ["Ga", 0.0002, 0.8337, 0.0557], ["Ga", 0.0017, 0.3351, 0.0565], ["N", 0.0, 0.5, 0.0697], ["N", 0.1667, 0.8333, 0.0697], ["N", 0.0, 0.0, 0.0697], ["N", 0.1667, 0.3333, 0.0697], ["N", 0.3333, 0.6667, 0.0697], ["N", 0.3333, 0.1667, 0.0697], ["N", 0.5, 0.5, 0.0697], ["N", 0.6667, 0.8333, 0.0697], ["N", 0.5, 0.0, 0.0697], ["N", 0.6667, 0.3333, 0.0697], ["N", 0.8333, 0.6667, 0.0697], ["N", 0.8333, 0.1667, 0.0697], ["Ga", 0.0, 0.5, 0.1119], ["Ga", 0.1667, 0.8333, 0.1119], ["Ga", 0.0, 0.0, 0.1119], ["Ga", 0.1667, 0.3333, 0.1119], ["Ga", 0.3333, 0.6667, 0.1119], ["Ga", 0.3333, 0.1667, 0.1119], ["Ga", 0.5, 0.5, 0.1119], ["Ga", 0.6667, 0.8333, 0.1119], ["Ga", 0.5, 0.0, 0.1119], ["Ga", 0.6667, 0.3333, 0.1119], ["Ga", 0.8333, 0.6667, 0.1119], ["Ga", 0.8333, 0.1667, 0.1119], ["N", 0.1667, 0.6667, 0.1256], ["N", 0.3333, 1.0, 0.1256], ["N", 0.1667, 0.1667, 0.1256], ["N", 0.3333, 0.5, 0.1256], ["N", 0.5, 0.8333, 0.1256], ["N", 0.5, 0.3333, 0.1256], ["N", 0.6667, 0.6667, 0.1256], ["N", 0.8333, 1.0, 0.1256], ["N", 0.6667, 0.1667, 0.1256], ["N", 0.8333, 0.5, 0.1256], ["N", 0.0, 0.8333, 0.1256], ["N", 1.0, 0.3333, 0.1256], ["Ga", 0.1667, 0.6667, 0.1678], ["Ga", 0.3333, 1.0, 0.1678], ["Ga", 0.1667, 0.1667, 0.1678], ["Ga", 0.3333, 0.5, 0.1678], ["Ga", 0.5, 0.8333, 0.1678], ["Ga", 0.5, 0.3333, 0.1678], ["Ga", 0.6667, 0.6667, 0.1678], ["Ga", 0.8333, 1.0, 0.1678], ["Ga", 0.6667, 0.1667, 0.1678], ["Ga", 0.8333, 0.5, 0.1678], ["Ga", 0.0, 0.8333, 0.1678], ["Ga", 1.0, 0.3333, 0.1678], ["N", 0.0, 0.5, 0.1816], ["N", 0.1667, 0.8333, 0.1816], ["N", 0.0, 0.0, 0.1816], ["N", 0.1667, 0.3333, 0.1816], ["N", 0.3333, 0.6667, 0.1816], ["N", 0.3333, 0.1667, 0.1816], ["N", 0.5, 0.5, 0.1816], ["N", 0.6667, 0.8333, 0.1816], ["N", 0.5, 0.0, 0.1816], ["N", 0.6667, 0.3333, 0.1816], ["N", 0.8333, 0.6667, 0.1816], ["N", 0.8333, 0.1667, 0.1816], ["Ga", 0.0, 0.5, 0.2237], ["Ga", 0.1667, 0.8333, 0.2237], ["Ga", 0.0, 0.0, 0.2237], ["Ga", 0.1667, 0.3333, 0.2237], ["Ga", 0.3333, 0.6667, 0.2237], ["Ga", 0.3333, 0.1667, 0.2237], ["Ga", 0.5, 0.5, 0.2237], ["Ga", 0.6667, 0.8333, 0.2237], ["Ga", 0.5, 0.0, 0.2237], ["Ga", 0.6667, 0.3333, 0.2237], ["Ga", 0.8333, 0.6667, 0.2237], ["Ga", 0.8333, 0.1667, 0.2237], ["N", 0.1667, 0.6667, 0.2375], ["N", 0.3333, 1.0, 0.2375], ["N", 0.1667, 0.1667, 0.2375], ["N", 0.3333, 0.5, 0.2375], ["N", 0.5, 0.8333, 0.2375], ["N", 0.5, 0.3333, 0.2375], ["N", 0.6667, 0.6667, 0.2375], ["N", 0.8333, 1.0, 0.2375], ["N", 0.6667, 0.1667, 0.2375], ["N", 0.8333, 0.5, 0.2375], ["N", 0.0, 0.8333, 0.2375], ["N", 1.0, 0.3333, 0.2375], ["H", 0.3333, 1.0, 0.2595], ["H", 0.1667, 0.1667, 0.2595], ["H", 0.3333, 0.5, 0.2595], ["H", 0.5, 0.8333, 0.2595], ["H", 0.6667, 0.6667, 0.2595], ["H", 0.6667, 0.1667, 0.2595], ["H", 0.8333, 0.5, 0.2595], ["H", 0.0, 0.8333, 0.2595], ["H", 1.0, 0.3333, 0.2595], ["Al", 0.5021, 0.6466, 0.9471], ["Al", 0.5207, 0.4878, 0.8973], ["O", 0.5932, 0.6422, 0.7529], ["O", 0.9709, 0.684, 0.6917], ["O", 0.3547, 0.3526, 0.9085], ["N", 0.8318, 0.0216, 0.7154], ["N", 0.4924, 0.879, 0.9039], ["N", 0.7245, 0.3008, 0.7578], ["Ho", 0.8152, 0.7985, 0.9206], ["N", 0.6432, 0.7314, 0.8195], ["Al", 0.9812, 0.4916, 0.838], ["Ho", 0.5151, 0.1773, 0.9325], ["N", 0.6769, 0.4887, 0.9089], ["O", 0.8655, 0.2078, 0.9656], ["O", 0.7165, 0.5516, 0.7906], ["O", 0.3859, 0.6045, 0.697], ["O", 0.8791, 0.4374, 0.8704], ["O", 0.3731, 0.6967, 0.9543], ["O", 0.4959, 0.4851, 0.6463], ["Ho", 0.9963, 0.1867, 0.9322], ["O", 0.4286, 0.853, 0.7502], ["Al", 0.2778, 0.176, 0.7177], ["O", 0.9842, 0.9992, 0.9595], ["O", 0.965, 0.8725, 0.8341], ["O", 0.4356, 0.2682, 0.741], ["O", 0.1653, 0.1285, 0.7476], ["Ho", 0.1825, 0.4935, 0.6748], ["O", 0.0001, 0.9971, 0.9053], ["O", 0.2878, 0.6617, 0.872], ["Ho", 0.4976, 0.5105, 0.7148], ["Al", 0.6723, 0.4959, 0.9482], ["O", 0.7871, 0.623, 0.6434], ["O", 0.0215, 0.55, 0.6479], ["N", 0.9913, 0.2711, 0.775], ["O", 0.596, 0.1725, 0.8858], ["O", 0.3032, 0.9762, 0.903], ["Al", 0.1899, 0.0159, 0.6589], ["N", 0.3641, 0.9363, 0.8482], ["Ho", 0.9449, 0.0591, 0.755], ["Ho", 0.1606, 0.9374, 0.8593], ["N", 0.3692, 0.7193, 0.8073], ["O", 0.5848, 0.0049, 0.8086], ["O", 0.2327, 0.0236, 0.6973], ["O", 0.1402, 0.8006, 0.9589], ["Ho", 0.3786, 0.9414, 0.7127], ["N", 0.2726, 0.9434, 0.7917], ["N", 0.6508, 0.8016, 0.6423], ["Al", 0.3359, 0.3336, 0.9463], ["N", 0.1163, 0.6288, 0.7712], ["O", 0.8367, 0.2611, 0.9153], ["N", 0.3532, 0.1737, 0.6456], ["Al", 0.5651, 0.8369, 0.8012], ["N", 0.3285, 0.1706, 0.957], ["Ho", 0.8364, 0.6955, 0.7224], ["Ho", 0.6134, 0.8361, 0.7296], ["O", 0.0893, 0.6829, 0.8363], ["Ho", 0.7565, 0.154, 0.6927], ["Al", 0.7149, 0.7213, 0.7815], ["Al", 0.6508, 0.6496, 0.6566], ["O", 0.644, 0.8226, 0.9571], ["O", 0.559, 0.9351, 0.697], ["Al", 0.7818, 0.2522, 0.8792], ["O", 0.2489, 0.7466, 0.6883], ["O", 0.0559, 0.2557, 0.8885], ["O", 0.665, 0.3092, 0.6433], ["Al", 0.6974, 0.3799, 0.7897], ["Ho", 0.3181, 0.1854, 0.7841], ["N", 0.5153, 0.0205, 0.9602], ["Ho", 0.1538, 0.9835, 0.9352], ["Ho", 0.5477, 0.4752, 0.8239], ["N", 0.5008, 0.492, 0.9605], ["O", 0.3131, 0.3165, 0.6947], ["Ho", 0.0378, 0.7626, 0.7933], ["O", 0.2929, 0.6289, 0.6395], ["N", 0.6814, 0.3428, 0.9608], ["Al", 0.7898, 0.7598, 0.8434], ["Al", 0.512, 0.1668, 0.6588], ["O", 0.3267, 0.3744, 0.808], ["Ho", 0.953, 0.4201, 0.7469], ["Al", 0.447, 0.0431, 0.8141], ["Al", 0.4604, 0.0005, 0.8815], ["O", 0.1732, 0.1372, 0.8516], ["O", 0.1979, 0.3435, 0.6449], ["Al", 0.106, 0.7181, 0.6673], ["O", 0.49, 0.0062, 0.6439], ["N", 0.5254, 0.2482, 0.8087], ["Al", 0.5359, 0.8941, 0.942], ["O", 0.8171, 0.1612, 0.8515], ["O", 0.7615, 0.5961, 0.8538], ["Ho", 0.7959, 0.191, 0.8028], ["N", 0.9887, 0.7084, 0.9063], ["O", 0.1817, 0.3324, 0.9588], ["N", 0.8236, 0.6643, 0.9595], ["N", 0.558, 0.1784, 0.6976], ["Al", 0.9755, 0.6585, 0.945], ["O", 0.8212, 0.1318, 0.6498], ["O", 0.7093, 0.9008, 0.7751], ["Ho", 0.9474, 0.0632, 0.8632], ["Al", 0.8327, 0.5598, 0.885], ["Ho", 0.1984, 0.4683, 0.7932], ["Al", 0.2764, 0.7426, 0.8385], ["Ho", 0.8168, 0.4729, 0.672], ["O", 0.9394, 0.3818, 0.6998], ["Al", 0.6057, 0.2949, 0.7287], ["O", 0.4644, 0.5142, 0.8635], ["O", 0.5525, 0.6556, 0.9112], ["Ho", 0.5254, 0.7446, 0.8694], ["Ho", 0.4639, 0.7986, 0.6609], ["Ho", 0.2321, 0.3568, 0.8616], ["Ho", 0.8409, 0.9475, 0.6684], ["Al", 0.8342, 0.3323, 0.9486], ["O", 0.9814, 0.505, 0.9581], ["O", 0.7626, 0.8425, 0.8745], ["N", 0.6864, 0.7096, 0.6949], ["O", 0.1051, 0.4339, 0.8346], ["Al", 0.2978, 0.7848, 0.7767], ["O", 0.8493, 0.4093, 0.8114], ["O", 0.6939, 0.4709, 0.714], ["N", 0.0322, 0.0064, 0.6472], ["Al", 0.3394, 0.3261, 0.6568], ["O", 0.8934, 0.8094, 0.7664], ["O", 0.1741, 0.8577, 0.6435], ["Ho", 0.2559, 0.7426, 0.9123]]}, "structure_after_r2scan": {"lattice_angstrom": [[9.567, 5.524, 0.0], [-9.567, 5.524, 0.0], [0.0, 0.0, 46.438]], "sites_fractional": [["Ga", 0.0051, 0.5082, 0.6064], ["Ga", 0.1662, 0.8366, 0.6031], ["Ga", 0.004, 0.0007, 0.6075], ["Ga", 0.1676, 0.332, 0.6053], ["Ga", 0.3279, 0.6601, 0.601], ["Ga", 0.3359, 0.1679, 0.604], ["Ga", 0.5006, 0.4989, 0.6033], ["Ga", 0.667, 0.8316, 0.6033], ["Ga", 0.4982, 0.0007, 0.6037], ["Ga", 0.669, 0.3312, 0.6035], ["Ga", 0.8297, 0.6631, 0.6043], ["Ga", 0.8304, 0.1598, 0.6093], ["N", 0.1643, 0.6692, 0.5896], ["N", 0.3328, 0.0011, 0.5896], ["N", 0.1685, 0.1678, 0.5906], ["N", 0.3336, 0.4957, 0.5895], ["N", 0.4967, 0.8326, 0.5904], ["N", 0.5035, 0.3341, 0.5902], ["N", 0.6651, 0.6627, 0.5893], ["N", 0.837, 0.0017, 0.5914], ["N", 0.6696, 0.1639, 0.591], ["N", 0.8363, 0.4987, 0.5911], ["N", 0.9963, 0.8304, 0.5908], ["N", 0.9986, 0.3344, 0.5943], ["Ga", 0.1653, 0.6669, 0.5479], ["Ga", 0.3334, 0.0003, 0.548], ["Ga", 0.1664, 0.1664, 0.5489], ["Ga", 0.3334, 0.4985, 0.5479], ["Ga", 0.5, 0.8339, 0.5483], ["Ga", 0.5003, 0.3334, 0.5482], ["Ga", 0.6666, 0.6661, 0.5479], ["Ga", 0.835, 0.0014, 0.5494], ["Ga", 0.668, 0.166, 0.5489], ["Ga", 0.8342, 0.5002, 0.5488], ["Ga", 0.9989, 0.8335, 0.5488], ["Ga", 0.999, 0.3329, 0.5501], ["N", 0.0, 0.5, 0.5345], ["N", 0.1667, 0.8333, 0.5345], ["N", 0.0, 0.0, 0.5345], ["N", 0.1667, 0.3333, 0.5345], ["N", 0.3333, 0.6667, 0.5345], ["N", 0.3333, 0.1667, 0.5345], ["N", 0.5, 0.5, 0.5345], ["N", 0.6667, 0.8333, 0.5345], ["N", 0.5, 0.0, 0.5345], ["N", 0.6667, 0.3333, 0.5345], ["N", 0.8333, 0.6667, 0.5345], ["N", 0.8333, 0.1667, 0.5345], ["Ga", 0.0, 0.5, 0.4923], ["Ga", 0.1667, 0.8333, 0.4923], ["Ga", 0.0, 0.0, 0.4923], ["Ga", 0.1667, 0.3333, 0.4923], ["Ga", 0.3333, 0.6667, 0.4923], ["Ga", 0.3333, 0.1667, 0.4923], ["Ga", 0.5, 0.5, 0.4923], ["Ga", 0.6667, 0.8333, 0.4923], ["Ga", 0.5, 0.0, 0.4923], ["Ga", 0.6667, 0.3333, 0.4923], ["Ga", 0.8333, 0.6667, 0.4923], ["Ga", 0.8333, 0.1667, 0.4923], ["N", 0.1667, 0.6667, 0.4786], ["N", 0.3333, 1.0, 0.4786], ["N", 0.1667, 0.1667, 0.4786], ["N", 0.3333, 0.5, 0.4786], ["N", 0.5, 0.8333, 0.4786], ["N", 0.5, 0.3333, 0.4786], ["N", 0.6667, 0.6667, 0.4786], ["N", 0.8333, 1.0, 0.4786], ["N", 0.6667, 0.1667, 0.4786], ["N", 0.8333, 0.5, 0.4786], ["N", 0.0, 0.8333, 0.4786], ["N", 1.0, 0.3333, 0.4786], ["Ga", 0.1667, 0.6667, 0.4364], ["Ga", 0.3333, 1.0, 0.4364], ["Ga", 0.1667, 0.1667, 0.4364], ["Ga", 0.3333, 0.5, 0.4364], ["Ga", 0.5, 0.8333, 0.4364], ["Ga", 0.5, 0.3333, 0.4364], ["Ga", 0.6667, 0.6667, 0.4364], ["Ga", 0.8333, 1.0, 0.4364], ["Ga", 0.6667, 0.1667, 0.4364], ["Ga", 0.8333, 0.5, 0.4364], ["Ga", 0.0, 0.8333, 0.4364], ["Ga", 1.0, 0.3333, 0.4364], ["N", 0.0, 0.5, 0.4226], ["N", 0.1667, 0.8333, 0.4226], ["N", 0.0, 0.0, 0.4226], ["N", 0.1667, 0.3333, 0.4226], ["N", 0.3333, 0.6667, 0.4226], ["N", 0.3333, 0.1667, 0.4226], ["N", 0.5, 0.5, 0.4226], ["N", 0.6667, 0.8333, 0.4226], ["N", 0.5, 0.0, 0.4226], ["N", 0.6667, 0.3333, 0.4226], ["N", 0.8333, 0.6667, 0.4226], ["N", 0.8333, 0.1667, 0.4226], ["Ga", 0.0, 0.5, 0.3805], ["Ga", 0.1667, 0.8333, 0.3805], ["Ga", 0.0, 0.0, 0.3805], ["Ga", 0.1667, 0.3333, 0.3805], ["Ga", 0.3333, 0.6667, 0.3805], ["Ga", 0.3333, 0.1667, 0.3805], ["Ga", 0.5, 0.5, 0.3805], ["Ga", 0.6667, 0.8333, 0.3805], ["Ga", 0.5, 0.0, 0.3805], ["Ga", 0.6667, 0.3333, 0.3805], ["Ga", 0.8333, 0.6667, 0.3805], ["Ga", 0.8333, 0.1667, 0.3805], ["N", 0.1667, 0.6667, 0.3667], ["N", 0.3333, 1.0, 0.3667], ["N", 0.1667, 0.1667, 0.3667], ["N", 0.3333, 0.5, 0.3667], ["N", 0.5, 0.8333, 0.3667], ["N", 0.5, 0.3333, 0.3667], ["N", 0.6667, 0.6667, 0.3667], ["N", 0.8333, 1.0, 0.3667], ["N", 0.6667, 0.1667, 0.3667], ["N", 0.8333, 0.5, 0.3667], ["N", 0.0, 0.8333, 0.3667], ["N", 1.0, 0.3333, 0.3667], ["H", 0.3333, 1.0, 0.3447], ["H", 0.1667, 0.1667, 0.3447], ["H", 0.3333, 0.5, 0.3447], ["H", 0.5, 0.8333, 0.3447], ["H", 0.6667, 0.6667, 0.3447], ["H", 0.6667, 0.1667, 0.3447], ["H", 0.8333, 0.5, 0.3447], ["H", 0.0, 0.8333, 0.3447], ["H", 1.0, 0.3333, 0.3447], ["Ga", 0.9976, 0.5, 0.0001], ["Ga", 0.1657, 0.8312, 0.9995], ["Ga", 0.9975, 0.0001, 0.9984], ["Ga", 0.1656, 0.333, 0.9993], ["Ga", 0.3362, 0.6705, 0.9984], ["Ga", 0.3319, 0.1646, 0.9976], ["Ga", 0.4998, 0.4962, 0.0014], ["Ga", 0.6665, 0.8349, 1.0], ["Ga", 0.5016, 0.0055, 0.9991], ["Ga", 0.6667, 0.3315, 0.0007], ["Ga", 0.8315, 0.6689, 0.9994], ["Ga", 0.8336, 0.1686, 0.0031], ["N", 0.1684, 0.6657, 0.0121], ["N", 0.33, 0.9982, 0.0131], ["N", 0.165, 0.1663, 0.013], ["N", 0.3326, 0.5025, 0.0127], ["N", 0.4998, 0.8342, 0.0131], ["N", 0.4979, 0.3294, 0.0143], ["N", 0.665, 0.6687, 0.0139], ["N", 0.8318, 0.9986, 0.0135], ["N", 0.6671, 0.1673, 0.0154], ["N", 0.8344, 0.5026, 0.0144], ["N", 0.0008, 0.8351, 0.0131], ["N", 0.0046, 0.3388, 0.0144], ["Ga", 0.1671, 0.6666, 0.0555], ["Ga", 0.3329, 0.0004, 0.0553], ["Ga", 0.1668, 0.1664, 0.0552], ["Ga", 0.3328, 0.5004, 0.0555], ["Ga", 0.5, 0.8337, 0.0555], ["Ga", 0.4994, 0.3319, 0.0559], ["Ga", 0.6669, 0.6672, 0.0559], ["Ga", 0.8334, 0.9992, 0.056], ["Ga", 0.666, 0.1668, 0.0566], ["Ga", 0.8333, 0.5003, 0.056], ["Ga", 0.0002, 0.8338, 0.0554], ["Ga", 0.0016, 0.3349, 0.0562], ["N", 0.0, 0.5, 0.0697], ["N", 0.1667, 0.8333, 0.0697], ["N", 0.0, 0.0, 0.0697], ["N", 0.1667, 0.3333, 0.0697], ["N", 0.3333, 0.6667, 0.0697], ["N", 0.3333, 0.1667, 0.0697], ["N", 0.5, 0.5, 0.0697], ["N", 0.6667, 0.8333, 0.0697], ["N", 0.5, 0.0, 0.0697], ["N", 0.6667, 0.3333, 0.0697], ["N", 0.8333, 0.6667, 0.0697], ["N", 0.8333, 0.1667, 0.0697], ["Ga", 0.0, 0.5, 0.1119], ["Ga", 0.1667, 0.8333, 0.1119], ["Ga", 0.0, 0.0, 0.1119], ["Ga", 0.1667, 0.3333, 0.1119], ["Ga", 0.3333, 0.6667, 0.1119], ["Ga", 0.3333, 0.1667, 0.1119], ["Ga", 0.5, 0.5, 0.1119], ["Ga", 0.6667, 0.8333, 0.1119], ["Ga", 0.5, 0.0, 0.1119], ["Ga", 0.6667, 0.3333, 0.1119], ["Ga", 0.8333, 0.6667, 0.1119], ["Ga", 0.8333, 0.1667, 0.1119], ["N", 0.1667, 0.6667, 0.1256], ["N", 0.3333, 1.0, 0.1256], ["N", 0.1667, 0.1667, 0.1256], ["N", 0.3333, 0.5, 0.1256], ["N", 0.5, 0.8333, 0.1256], ["N", 0.5, 0.3333, 0.1256], ["N", 0.6667, 0.6667, 0.1256], ["N", 0.8333, 1.0, 0.1256], ["N", 0.6667, 0.1667, 0.1256], ["N", 0.8333, 0.5, 0.1256], ["N", 0.0, 0.8333, 0.1256], ["N", 1.0, 0.3333, 0.1256], ["Ga", 0.1667, 0.6667, 0.1678], ["Ga", 0.3333, 1.0, 0.1678], ["Ga", 0.1667, 0.1667, 0.1678], ["Ga", 0.3333, 0.5, 0.1678], ["Ga", 0.5, 0.8333, 0.1678], ["Ga", 0.5, 0.3333, 0.1678], ["Ga", 0.6667, 0.6667, 0.1678], ["Ga", 0.8333, 1.0, 0.1678], ["Ga", 0.6667, 0.1667, 0.1678], ["Ga", 0.8333, 0.5, 0.1678], ["Ga", 0.0, 0.8333, 0.1678], ["Ga", 1.0, 0.3333, 0.1678], ["N", 0.0, 0.5, 0.1816], ["N", 0.1667, 0.8333, 0.1816], ["N", 0.0, 0.0, 0.1816], ["N", 0.1667, 0.3333, 0.1816], ["N", 0.3333, 0.6667, 0.1816], ["N", 0.3333, 0.1667, 0.1816], ["N", 0.5, 0.5, 0.1816], ["N", 0.6667, 0.8333, 0.1816], ["N", 0.5, 0.0, 0.1816], ["N", 0.6667, 0.3333, 0.1816], ["N", 0.8333, 0.6667, 0.1816], ["N", 0.8333, 0.1667, 0.1816], ["Ga", 0.0, 0.5, 0.2237], ["Ga", 0.1667, 0.8333, 0.2237], ["Ga", 0.0, 0.0, 0.2237], ["Ga", 0.1667, 0.3333, 0.2237], ["Ga", 0.3333, 0.6667, 0.2237], ["Ga", 0.3333, 0.1667, 0.2237], ["Ga", 0.5, 0.5, 0.2237], ["Ga", 0.6667, 0.8333, 0.2237], ["Ga", 0.5, 0.0, 0.2237], ["Ga", 0.6667, 0.3333, 0.2237], ["Ga", 0.8333, 0.6667, 0.2237], ["Ga", 0.8333, 0.1667, 0.2237], ["N", 0.1667, 0.6667, 0.2375], ["N", 0.3333, 1.0, 0.2375], ["N", 0.1667, 0.1667, 0.2375], ["N", 0.3333, 0.5, 0.2375], ["N", 0.5, 0.8333, 0.2375], ["N", 0.5, 0.3333, 0.2375], ["N", 0.6667, 0.6667, 0.2375], ["N", 0.8333, 1.0, 0.2375], ["N", 0.6667, 0.1667, 0.2375], ["N", 0.8333, 0.5, 0.2375], ["N", 0.0, 0.8333, 0.2375], ["N", 1.0, 0.3333, 0.2375], ["H", 0.3333, 1.0, 0.2595], ["H", 0.1667, 0.1667, 0.2595], ["H", 0.3333, 0.5, 0.2595], ["H", 0.5, 0.8333, 0.2595], ["H", 0.6667, 0.6667, 0.2595], ["H", 0.6667, 0.1667, 0.2595], ["H", 0.8333, 0.5, 0.2595], ["H", 0.0, 0.8333, 0.2595], ["H", 1.0, 0.3333, 0.2595], ["Al", 0.5036, 0.6464, 0.9466], ["Al", 0.5149, 0.485, 0.8969], ["O", 0.5912, 0.6449, 0.7525], ["O", 0.9667, 0.6829, 0.6922], ["O", 0.3481, 0.3527, 0.9082], ["N", 0.8312, 0.0264, 0.7158], ["N", 0.4918, 0.8791, 0.9032], ["N", 0.7237, 0.3056, 0.7579], ["Ho", 0.8178, 0.7932, 0.9187], ["N", 0.6387, 0.7327, 0.8193], ["Al", 0.9768, 0.4912, 0.8381], ["Ho", 0.5114, 0.1719, 0.9324], ["N", 0.6717, 0.4871, 0.9083], ["O", 0.8625, 0.2021, 0.9648], ["O", 0.7106, 0.552, 0.7907], ["O", 0.3856, 0.6066, 0.6959], ["O", 0.873, 0.4338, 0.8702], ["O", 0.373, 0.6943, 0.9538], ["O", 0.4966, 0.4878, 0.6463], ["Ho", 0.9951, 0.1827, 0.932], ["O", 0.4242, 0.851, 0.7497], ["Al", 0.2759, 0.177, 0.7182], ["O", 0.9839, 0.9972, 0.9583], ["O", 0.961, 0.8729, 0.8345], ["O", 0.4315, 0.2637, 0.7416], ["O", 0.1605, 0.1316, 0.7474], ["Ho", 0.1836, 0.5003, 0.6744], ["O", 0.0067, 0.9878, 0.9027], ["O", 0.2857, 0.6658, 0.8721], ["Ho", 0.4985, 0.5161, 0.7146], ["Al", 0.6696, 0.4922, 0.9475], ["O", 0.7857, 0.6214, 0.6433], ["O", 0.0194, 0.5526, 0.6479], ["N", 0.9861, 0.2729, 0.7743], ["O", 0.5921, 0.1706, 0.8857], ["O", 0.2991, 0.9718, 0.903], ["Al", 0.187, 0.0179, 0.6594], ["N", 0.3573, 0.9395, 0.8477], ["Ho", 0.9411, 0.0604, 0.7552], ["Ho", 0.1539, 0.9409, 0.8605], ["N", 0.364, 0.721, 0.8073], ["O", 0.5798, 0.0076, 0.8079], ["O", 0.232, 0.0252, 0.6974], ["O", 0.1376, 0.7965, 0.9583], ["Ho", 0.3776, 0.9415, 0.7128], ["N", 0.2684, 0.9458, 0.7905], ["N", 0.6519, 0.804, 0.6424], ["Al", 0.3334, 0.332, 0.9458], ["N", 0.1109, 0.6299, 0.7709], ["O", 0.8361, 0.2561, 0.9145], ["N", 0.3516, 0.1754, 0.6456], ["Al", 0.5609, 0.8389, 0.8012], ["N", 0.3267, 0.1684, 0.9562], ["Ho", 0.832, 0.6924, 0.723], ["Ho", 0.6149, 0.8407, 0.7298], ["O", 0.0846, 0.6819, 0.8358], ["Ho", 0.7553, 0.1562, 0.6925], ["Al", 0.7121, 0.7227, 0.7816], ["Al", 0.6528, 0.6523, 0.6569], ["O", 0.6444, 0.822, 0.9566], ["O", 0.558, 0.9371, 0.6971], ["Al", 0.7777, 0.2488, 0.8788], ["O", 0.2485, 0.7493, 0.6878], ["O", 0.0528, 0.2481, 0.8886], ["O", 0.6645, 0.31, 0.6434], ["Al", 0.6936, 0.3815, 0.79], ["Ho", 0.312, 0.1854, 0.7839], ["N", 0.5084, 0.0148, 0.9596], ["Ho", 0.1516, 0.9787, 0.9351], ["Ho", 0.5395, 0.4739, 0.8231], ["N", 0.499, 0.4897, 0.96], ["O", 0.3161, 0.3192, 0.6953], ["Ho", 0.0378, 0.7666, 0.7933], ["O", 0.2939, 0.6336, 0.6395], ["N", 0.6785, 0.338, 0.9599], ["Al", 0.7847, 0.7588, 0.8433], ["Al", 0.5108, 0.1679, 0.659], ["O", 0.3214, 0.3767, 0.807], ["Ho", 0.9493, 0.4206, 0.7468], ["Al", 0.4412, 0.0455, 0.8137], ["Al", 0.4558, 0.9991, 0.8809], ["O", 0.1679, 0.1386, 0.85], ["O", 0.1998, 0.349, 0.6452], ["Al", 0.1028, 0.7203, 0.6678], ["O", 0.489, 0.0068, 0.644], ["N", 0.5192, 0.2507, 0.8082], ["Al", 0.5368, 0.8937, 0.9413], ["O", 0.8145, 0.1597, 0.8509], ["O", 0.7575, 0.5959, 0.8535], ["Ho", 0.7921, 0.1927, 0.8022], ["N", 0.981, 0.7041, 0.9061], ["O", 0.1788, 0.329, 0.9584], ["N", 0.8212, 0.6604, 0.9589], ["N", 0.5581, 0.1805, 0.6976], ["Al", 0.9727, 0.6537, 0.9445], ["O", 0.8188, 0.1314, 0.6496], ["O", 0.7067, 0.9023, 0.7752], ["Ho", 0.9438, 0.0606, 0.8626], ["Al", 0.8267, 0.5561, 0.8845], ["Ho", 0.1905, 0.4682, 0.7936], ["Al", 0.272, 0.7456, 0.8386], ["Ho", 0.8142, 0.4727, 0.6727], ["O", 0.9314, 0.3821, 0.6997], ["Al", 0.6025, 0.2955, 0.7289], ["O", 0.4581, 0.5109, 0.863], ["O", 0.5491, 0.6537, 0.9105], ["Ho", 0.5207, 0.7408, 0.8692], ["Ho", 0.4647, 0.8004, 0.6614], ["Ho", 0.2257, 0.3544, 0.8611], ["Ho", 0.8396, 0.9515, 0.6691], ["Al", 0.8318, 0.327, 0.9479], ["O", 0.978, 0.5002, 0.9576], ["O", 0.758, 0.8428, 0.8744], ["N", 0.687, 0.7128, 0.6951], ["O", 0.1005, 0.4325, 0.835], ["Al", 0.2938, 0.7857, 0.7765], ["O", 0.8447, 0.4081, 0.8116], ["O", 0.6886, 0.4712, 0.7135], ["N", 0.0286, 0.0075, 0.6473], ["Al", 0.34, 0.3294, 0.6574], ["O", 0.8906, 0.8092, 0.7664], ["O", 0.1709, 0.8594, 0.6436], ["Ho", 0.2593, 0.7439, 0.9129]]}, "definitions": "The barrier for holes is the channel's valence edge less the insulator's, and that for electrons is the insulator's conduction edge less the channel's. By our own rule, the glass's valence edge passes over one filled level for every 20 anions, which in oxides usually puts it 0.2 to 0.7 eV under the highest, and with nitrogen can put it further. Its conduction edge passes over up to as many empty levels that are spread over fewer than ten atoms.", "run_times": ["r²SCAN and HSE06 on the channel's crystal in our DFT code (4 atoms): 11 s on 16 vCPUs (Intel Xeon).", "melt, quench and vibrations of the glass with PET-MAD, 6 runs (115 atoms): 997 to 1,130 s each on 4 vCPUs (Intel Xeon).", "r²SCAN relaxation of the glass in our DFT code, 6 runs (115 atoms): 181 to 377 s each on 16 vCPUs (AMD EPYC).", "levels of the glass in our DFT code, once with HSE06 and twice with dielectric-dependent PBE0, 6 runs (115 atoms): 211 to 402 s each on 16 vCPUs (AMD EPYC).", "melt and quench of the insulator on the channel with PET-MAD, 10 runs (291 atoms): 711 to 1,648 s each on 16 vCPUs (AMD EPYC, Intel Xeon).", "r²SCAN relaxation of the stack in our DFT code, 10 runs (381 atoms): 417 to 1,278 s each on 16 vCPUs (AMD EPYC, Intel Xeon)."]}